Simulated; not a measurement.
{"series": "On fluorides and fluorinated surfaces, SiFCl₃ hands one Cl to a metal atom, and leaves with one of the surface's halogen atoms", "what_changes": "the surface", "about": "These values are gathered from the members' own records, and the series may have further members that aren't given here. A pair of members is compared in the methods that have both. The methods disagree on it if two put it in opposite orders, each by more than any stated margin, and it's otherwise too close to tell if one is within that margin. Signs are counted likewise. A percentage is null where the mean size is within the margin. Agreement between methods doesn't show that they're right.", "quantities": [{"quantity": "the barrier from the lowest earlier minimum on the surface to the saddle, in eV", "methods_and_checks": ["A model of a step in thermal atomic layer etching. Materials and reagents are varied systematically, so this pair needn't be a known or workable etch. A star marks what is bound to the surface. Each gas is the one written molecule, though some would condense or form dimers, as those of Al and Ga do strongly. Plane-wave PAW DFT on slabs in the DFT code, with no zero-point terms. A learned potential proposed the structures, r²SCAN+rVV10 converged them, and any other method is a single point on those. This sort missed our check against the temperatures at which chlorosilanes begin to exchange Cl for F on fluoride powders, which tests only an order. Over 14 cases, the path's highest point over the free reagent in r²SCAN+rVV10 put 16 of 22 like pairs (73%) in the measured order, where the mark was 75% and chance gives 50%. No other reagent or sort of surface was tested. Si(CH₃)₄, which doesn't react, lay above SiCl₄ on 5 of the 5 fluorides that have both values, where the mark was 5 of 6. No single step's measured barrier was found. RPBE has no dispersion term, so can put a state that dispersion binds, as it does a large adsorbed molecule, far too high. The methods' agreement is therefore also counted without it. A search with twice the effort and another seed led DFT to a highest saddle or a product over 0.1 eV lower in 8 of 28 repeated cases (by up to 1.19 eV), and to another sort of outcome in 3. On bare oxides alone, it found a lower one in 4 of 7. "], "members": [{"member": "LaF₃(0001)", "note": "F* + SiFCl₃ → Cl* + SiF₂Cl₂. Si goes to a bridging F of the same La atom. In r²SCAN+rVV10 another proposed path, which wasn't followed, has a saddle 0.2 eV lower. Its own record lists a doubt.", "r²SCAN+rVV10": 0.44, "HSE06-D3(BJ)": 0.36, "rev-vdW-DF2": 0.39, "RPBE": 0.48, "ωB97M-V": 0.43}, {"member": "LiF(100)", "note": "F* + SiFCl₃ → Cl* + SiF₂Cl₂. Si goes to a bridging F of the same Li atom. In r²SCAN+rVV10 another proposed path, which the kept run didn't follow, has a saddle 0.5 eV lower. Its own record lists a doubt. Its saddle is very loose, or another motion's.", "r²SCAN+rVV10": 0.85, "HSE06-D3(BJ)": 0.8, "rev-vdW-DF2": 0.85, "RPBE": 0.88, "ωB97M-V": 0.86}, {"member": "fluorinated monoclinic HfO₂(-111), with 18.3 F per nm²", "note": "F* + SiFCl₃ → Cl* + SiF₂Cl₂. Si goes to a terminal F of the same Hf atom. In r²SCAN+rVV10 this path's own products lie 0.2 eV above the saddle. It's on the prepared surface, which can rebuild to a lower form. Its own record lists a doubt. It counts from the gas bound at another site.", "r²SCAN+rVV10": 1.13, "HSE06-D3(BJ)": 1.16, "rev-vdW-DF2": 1.09, "RPBE": 1.25, "ωB97M-V": 1.13}, {"member": "fluorinated wurtzite ZnO(10-10), with 11.9 F per nm²", "note": "F* + SiFCl₃ → Cl* + SiF₂Cl₂. Si goes to a bridging F of the same Zn atom. The Si–F bond forms before the path's start. A rough scan in DFT found no higher saddle on the way into that adduct. It's on the prepared surface, which can rebuild to a lower form.", "r²SCAN+rVV10": 0.46, "HSE06-D3(BJ)": 0.5, "rev-vdW-DF2": 0.51, "RPBE": 0.78, "ωB97M-V": 0.44}, {"member": "fluorinated α-Al₂O₃(0001), with 15.3 F per nm²", "note": "F* + SiFCl₃ → Cl* + SiF₂Cl₂. Si goes to a bridging F that isn't bonded to that Al atom. The path also pulls the metal atom from its site. Its path ends far above the lowest product."}, {"member": "α-AlF₃(01-12) with one added AlF₃ unit", "note": "F* + SiFCl₃ → Cl* + SiF₂Cl₂. Si goes to a bridging F of the same Al atom. In r²SCAN+rVV10 this path's own products lie 0.5 eV above the saddle. No path was converged up to one of its minima, so a higher saddle may lie there. Its own record lists a doubt. It counts from the gas bound at another site. Its saddle is very loose, or another motion's.", "r²SCAN+rVV10": 1.38, "HSE06-D3(BJ)": 1.45, "rev-vdW-DF2": 1.34, "RPBE": 1.54, "ωB97M-V": 1.33}, {"member": "β-ZrF₄(100)", "note": "F* + SiFCl₃ → Cl* + SiF₂Cl₂. Si goes to a terminal F that isn't bonded to that Zr atom. Its own record lists a doubt.", "r²SCAN+rVV10": 0.91, "HSE06-D3(BJ)": 0.95, "rev-vdW-DF2": 0.97, "RPBE": 1.29, "ωB97M-V": 0.93}], "agreement": {"margin": 0.03, "all methods but RPBE": {"on_each_member's_sign": {"agree": 6, "disagree": 0}, "on_each_pair's_order": {"agree": 14, "disagree": 0, "too_close_to_tell": 1}}, "all methods": {"on_each_member's_sign": {"agree": 6, "disagree": 0}, "on_each_pair's_order": {"agree": 13, "disagree": 1, "too_close_to_tell": 1}}, "HSE06-D3(BJ) against r²SCAN+rVV10": {"on_each_member's_sign": {"agree": 6, "disagree": 0}, "on_each_pair's_order": {"agree": 14, "disagree": 0, "too_close_to_tell": 1}, "mean_difference": 0.00833, "mean_absolute_difference_as_percent_of_the_mean_size": 6.0, "mean_absolute_difference_in_changes_between_members_as_percent_of_their_mean_size": 15.2}, "rev-vdW-DF2 against r²SCAN+rVV10": {"on_each_member's_sign": {"agree": 6, "disagree": 0}, "on_each_pair's_order": {"agree": 14, "disagree": 0, "too_close_to_tell": 1}, "mean_difference": -0.00333, "mean_absolute_difference_as_percent_of_the_mean_size": 4.6, "mean_absolute_difference_in_changes_between_members_as_percent_of_their_mean_size": 12.7}, "ωB97M-V against r²SCAN+rVV10": {"on_each_member's_sign": {"agree": 6, "disagree": 0}, "on_each_pair's_order": {"agree": 14, "disagree": 0, "too_close_to_tell": 1}, "mean_difference": -0.00833, "mean_absolute_difference_as_percent_of_the_mean_size": 2.1, "mean_absolute_difference_in_changes_between_members_as_percent_of_their_mean_size": 6.6}, "RPBE against r²SCAN+rVV10": {"on_each_member's_sign": {"agree": 6, "disagree": 0}, "on_each_pair's_order": {"agree": 13, "disagree": 1, "too_close_to_tell": 1}, "mean_difference": 0.175, "mean_absolute_difference_as_percent_of_the_mean_size": 20.3, "mean_absolute_difference_in_changes_between_members_as_percent_of_their_mean_size": 38.8}}}, {"quantity": "the largest rise on the whole way from the reactants to the products, any desorption included, in eV", "methods_and_checks": ["A model of a step in thermal atomic layer etching. Materials and reagents are varied systematically, so this pair needn't be a known or workable etch. A star marks what is bound to the surface. Each gas is the one written molecule, though some would condense or form dimers, as those of Al and Ga do strongly. Plane-wave PAW DFT on slabs in the DFT code, with no zero-point terms. A learned potential proposed the structures, r²SCAN+rVV10 converged them, and any other method is a single point on those. This sort missed our check against the temperatures at which chlorosilanes begin to exchange Cl for F on fluoride powders, which tests only an order. Over 14 cases, the path's highest point over the free reagent in r²SCAN+rVV10 put 16 of 22 like pairs (73%) in the measured order, where the mark was 75% and chance gives 50%. No other reagent or sort of surface was tested. Si(CH₃)₄, which doesn't react, lay above SiCl₄ on 5 of the 5 fluorides that have both values, where the mark was 5 of 6. No single step's measured barrier was found. RPBE has no dispersion term, so can put a state that dispersion binds, as it does a large adsorbed molecule, far too high. The methods' agreement is therefore also counted without it. A search with twice the effort and another seed led DFT to a highest saddle or a product over 0.1 eV lower in 8 of 28 repeated cases (by up to 1.19 eV), and to another sort of outcome in 3. On bare oxides alone, it found a lower one in 4 of 7. "], "members": [{"member": "LaF₃(0001)", "note": "No reliable value was found."}, {"member": "LiF(100)", "note": "F* + SiFCl₃ → Cl* + SiF₂Cl₂. Si goes to a bridging F of the same Li atom. In r²SCAN+rVV10 another proposed path, which the kept run didn't follow, has a saddle 0.5 eV lower. Its own record lists a doubt. Its saddle is very loose, or another motion's.", "r²SCAN+rVV10": 0.85, "HSE06-D3(BJ)": 0.8, "rev-vdW-DF2": 0.85, "RPBE": 1.15, "ωB97M-V": 0.86}, {"member": "fluorinated monoclinic HfO₂(-111), with 18.3 F per nm²", "note": "F* + SiFCl₃ → Cl* + SiF₂Cl₂. Si goes to a terminal F of the same Hf atom. In r²SCAN+rVV10 this path's own products lie 0.2 eV above the saddle. It's on the prepared surface, which can rebuild to a lower form. Its path ends far above the lowest product."}, {"member": "fluorinated wurtzite ZnO(10-10), with 11.9 F per nm²", "note": "F* + SiFCl₃ → Cl* + SiF₂Cl₂. Si goes to a bridging F of the same Zn atom. The Si–F bond forms before the path's start. A rough scan in DFT found no higher saddle on the way into that adduct. It's on the prepared surface, which can rebuild to a lower form.", "r²SCAN+rVV10": 0.53, "HSE06-D3(BJ)": 0.5, "rev-vdW-DF2": 0.51, "RPBE": 1.12, "ωB97M-V": 0.5}, {"member": "fluorinated α-Al₂O₃(0001), with 15.3 F per nm²", "note": "F* + SiFCl₃ → Cl* + SiF₂Cl₂. Si goes to a bridging F that isn't bonded to that Al atom. The path also pulls the metal atom from its site. Its path ends far above the lowest product."}, {"member": "α-AlF₃(01-12) with one added AlF₃ unit", "note": "F* + SiFCl₃ → Cl* + SiF₂Cl₂. Si goes to a bridging F of the same Al atom. In r²SCAN+rVV10 this path's own products lie 0.5 eV above the saddle. No path was converged up to one of its minima, so a higher saddle may lie there. Its path ends far above the lowest product."}, {"member": "β-ZrF₄(100)", "note": "F* + SiFCl₃ → Cl* + SiF₂Cl₂. Si goes to a terminal F that isn't bonded to that Zr atom. Its own record lists a doubt.", "r²SCAN+rVV10": 0.91, "HSE06-D3(BJ)": 0.95, "rev-vdW-DF2": 0.97, "RPBE": 1.71, "ωB97M-V": 0.93}], "agreement": {"margin": 0.03, "all methods but RPBE": {"on_each_member's_sign": {"agree": 3, "disagree": 0}, "on_each_pair's_order": {"agree": 3, "disagree": 0}}, "all methods": {"on_each_member's_sign": {"agree": 3, "disagree": 0}, "on_each_pair's_order": {"agree": 2, "disagree": 0, "too_close_to_tell": 1}}, "HSE06-D3(BJ) against r²SCAN+rVV10": {"on_each_member's_sign": {"agree": 3, "disagree": 0}, "on_each_pair's_order": {"agree": 3, "disagree": 0}, "mean_difference": -0.0133, "mean_absolute_difference_as_percent_of_the_mean_size": 5.2, "mean_absolute_difference_in_changes_between_members_as_percent_of_their_mean_size": 23.7}, "rev-vdW-DF2 against r²SCAN+rVV10": {"on_each_member's_sign": {"agree": 3, "disagree": 0}, "on_each_pair's_order": {"agree": 3, "disagree": 0}, "mean_difference": 0.0133, "mean_absolute_difference_as_percent_of_the_mean_size": 3.5, "mean_absolute_difference_in_changes_between_members_as_percent_of_their_mean_size": 21.1}, "ωB97M-V against r²SCAN+rVV10": {"on_each_member's_sign": {"agree": 3, "disagree": 0}, "on_each_pair's_order": {"agree": 3, "disagree": 0}, "mean_difference": 0.0, "mean_absolute_difference_as_percent_of_the_mean_size": 2.6, "mean_absolute_difference_in_changes_between_members_as_percent_of_their_mean_size": 13.2}, "RPBE against r²SCAN+rVV10": {"on_each_member's_sign": {"agree": 3, "disagree": 0}, "on_each_pair's_order": {"agree": 2, "disagree": 0, "too_close_to_tell": 1}, "mean_difference": 0.563, "mean_absolute_difference_as_percent_of_the_mean_size": 73.8, "mean_absolute_difference_in_changes_between_members_as_percent_of_their_mean_size": 131.6}}}, {"quantity": "the saddle's energy from the gas, in eV", "methods_and_checks": ["A model of a step in thermal atomic layer etching. Materials and reagents are varied systematically, so this pair needn't be a known or workable etch. A star marks what is bound to the surface. Each gas is the one written molecule, though some would condense or form dimers, as those of Al and Ga do strongly. Plane-wave PAW DFT on slabs in the DFT code, with no zero-point terms. A learned potential proposed the structures, r²SCAN+rVV10 converged them, and any other method is a single point on those. This sort missed our check against the temperatures at which chlorosilanes begin to exchange Cl for F on fluoride powders, which tests only an order. Over 14 cases, the path's highest point over the free reagent in r²SCAN+rVV10 put 16 of 22 like pairs (73%) in the measured order, where the mark was 75% and chance gives 50%. No other reagent or sort of surface was tested. Si(CH₃)₄, which doesn't react, lay above SiCl₄ on 5 of the 5 fluorides that have both values, where the mark was 5 of 6. No single step's measured barrier was found. RPBE has no dispersion term, so can put a state that dispersion binds, as it does a large adsorbed molecule, far too high. The methods' agreement is therefore also counted without it. A search with twice the effort and another seed led DFT to a highest saddle or a product over 0.1 eV lower in 8 of 28 repeated cases (by up to 1.19 eV), and to another sort of outcome in 3. On bare oxides alone, it found a lower one in 4 of 7. "], "members": [{"member": "LaF₃(0001)", "note": "F* + SiFCl₃ → Cl* + SiF₂Cl₂. Si goes to a bridging F of the same La atom. In r²SCAN+rVV10 another proposed path, which wasn't followed, has a saddle 0.2 eV lower. Its own record lists a doubt.", "r²SCAN+rVV10": -0.34, "HSE06-D3(BJ)": -0.49, "rev-vdW-DF2": -0.15, "RPBE": 0.73, "ωB97M-V": -0.38}, {"member": "LiF(100)", "note": "F* + SiFCl₃ → Cl* + SiF₂Cl₂. Si goes to a bridging F of the same Li atom. In r²SCAN+rVV10 another proposed path, which the kept run didn't follow, has a saddle 0.5 eV lower. Its own record lists a doubt. Its saddle is very loose, or another motion's.", "r²SCAN+rVV10": 0.42, "HSE06-D3(BJ)": 0.2, "rev-vdW-DF2": 0.55, "RPBE": 1.15, "ωB97M-V": 0.45}, {"member": "fluorinated monoclinic HfO₂(-111), with 18.3 F per nm²", "note": "F* + SiFCl₃ → Cl* + SiF₂Cl₂. Si goes to a terminal F of the same Hf atom. In r²SCAN+rVV10 this path's own products lie 0.2 eV above the saddle. It's on the prepared surface, which can rebuild to a lower form. Its own record lists a doubt.", "r²SCAN+rVV10": 0.54, "HSE06-D3(BJ)": 0.51, "rev-vdW-DF2": 0.7, "RPBE": 1.76, "ωB97M-V": 0.5}, {"member": "fluorinated wurtzite ZnO(10-10), with 11.9 F per nm²", "note": "F* + SiFCl₃ → Cl* + SiF₂Cl₂. Si goes to a bridging F of the same Zn atom. The Si–F bond forms before the path's start. A rough scan in DFT found no higher saddle on the way into that adduct. It's on the prepared surface, which can rebuild to a lower form.", "r²SCAN+rVV10": -0.09, "HSE06-D3(BJ)": -0.05, "rev-vdW-DF2": 0.13, "RPBE": 1.12, "ωB97M-V": -0.08}, {"member": "fluorinated α-Al₂O₃(0001), with 15.3 F per nm²", "note": "F* + SiFCl₃ → Cl* + SiF₂Cl₂. Si goes to a bridging F that isn't bonded to that Al atom. The path also pulls the metal atom from its site. Its path ends far above the lowest product."}, {"member": "α-AlF₃(01-12) with one added AlF₃ unit", "note": "F* + SiFCl₃ → Cl* + SiF₂Cl₂. Si goes to a bridging F of the same Al atom. In r²SCAN+rVV10 this path's own products lie 0.5 eV above the saddle. No path was converged up to one of its minima, so a higher saddle may lie there. Its own record lists a doubt. Its saddle is very loose, or another motion's.", "r²SCAN+rVV10": 0.22, "HSE06-D3(BJ)": 0.37, "rev-vdW-DF2": 0.41, "RPBE": 1.47, "ωB97M-V": 0.19}, {"member": "β-ZrF₄(100)", "note": "F* + SiFCl₃ → Cl* + SiF₂Cl₂. Si goes to a terminal F that isn't bonded to that Zr atom. Its own record lists a doubt.", "r²SCAN+rVV10": 0.17, "HSE06-D3(BJ)": 0.26, "rev-vdW-DF2": 0.48, "RPBE": 1.71, "ωB97M-V": 0.19}], "agreement": {"margin": 0.03, "all methods but RPBE": {"on_each_member's_sign": {"agree": 5, "disagree": 1}, "on_each_pair's_order": {"agree": 12, "disagree": 3}}, "all methods": {"on_each_member's_sign": {"agree": 4, "disagree": 2}, "on_each_pair's_order": {"agree": 11, "disagree": 3, "too_close_to_tell": 1}}, "HSE06-D3(BJ) against r²SCAN+rVV10": {"on_each_member's_sign": {"agree": 6, "disagree": 0}, "on_each_pair's_order": {"agree": 13, "disagree": 2}, "mean_difference": -0.02, "mean_absolute_difference_as_percent_of_the_mean_size": 38.2, "mean_absolute_difference_in_changes_between_members_as_percent_of_their_mean_size": 44.1}, "rev-vdW-DF2 against r²SCAN+rVV10": {"on_each_member's_sign": {"agree": 5, "disagree": 1}, "on_each_pair's_order": {"agree": 14, "disagree": 1}, "mean_difference": 0.2, "mean_absolute_difference_as_percent_of_the_mean_size": 67.4, "mean_absolute_difference_in_changes_between_members_as_percent_of_their_mean_size": 18.1}, "ωB97M-V against r²SCAN+rVV10": {"on_each_member's_sign": {"agree": 6, "disagree": 0}, "on_each_pair's_order": {"agree": 14, "disagree": 0, "too_close_to_tell": 1}, "mean_difference": -0.00833, "mean_absolute_difference_as_percent_of_the_mean_size": 9.6, "mean_absolute_difference_in_changes_between_members_as_percent_of_their_mean_size": 9.5}, "RPBE against r²SCAN+rVV10": {"on_each_member's_sign": {"agree": 4, "disagree": 2}, "on_each_pair's_order": {"agree": 11, "disagree": 3, "too_close_to_tell": 1}, "mean_difference": 1.17, "mean_absolute_difference_as_percent_of_the_mean_size": 394.4, "mean_absolute_difference_in_changes_between_members_as_percent_of_their_mean_size": 76.9}}}, {"quantity": "the adsorption energy, in eV", "methods_and_checks": ["A model of a step in thermal atomic layer etching. Materials and reagents are varied systematically, so this pair needn't be a known or workable etch. A star marks what is bound to the surface. Each gas is the one written molecule, though some would condense or form dimers, as those of Al and Ga do strongly. Plane-wave PAW DFT on slabs in the DFT code, with no zero-point terms. A learned potential proposed the structures, r²SCAN+rVV10 converged them, and any other method is a single point on those. This sort missed our check against the temperatures at which chlorosilanes begin to exchange Cl for F on fluoride powders, which tests only an order. Over 14 cases, the path's highest point over the free reagent in r²SCAN+rVV10 put 16 of 22 like pairs (73%) in the measured order, where the mark was 75% and chance gives 50%. No other reagent or sort of surface was tested. Si(CH₃)₄, which doesn't react, lay above SiCl₄ on 5 of the 5 fluorides that have both values, where the mark was 5 of 6. No single step's measured barrier was found. RPBE has no dispersion term, so can put a state that dispersion binds, as it does a large adsorbed molecule, far too high. The methods' agreement is therefore also counted without it. A search with twice the effort and another seed led DFT to a highest saddle or a product over 0.1 eV lower in 8 of 28 repeated cases (by up to 1.19 eV), and to another sort of outcome in 3. On bare oxides alone, it found a lower one in 4 of 7. "], "members": [{"member": "LaF₃(0001)", "note": "F* + SiFCl₃ → Cl* + SiF₂Cl₂. The gas is bound as an adduct, by its Si to the surface's F. Its own record lists a doubt.", "r²SCAN+rVV10": -0.78, "HSE06-D3(BJ)": -0.85, "rev-vdW-DF2": -0.53, "RPBE": 0.53, "ωB97M-V": -0.81}, {"member": "LiF(100)", "note": "F* + SiFCl₃ → Cl* + SiF₂Cl₂. Its own record lists a doubt.", "r²SCAN+rVV10": -0.43, "HSE06-D3(BJ)": -0.61, "rev-vdW-DF2": -0.3, "RPBE": 0.26, "ωB97M-V": -0.41}, {"member": "fluorinated monoclinic HfO₂(-111), with 18.3 F per nm²", "note": "F* + SiFCl₃ → Cl* + SiF₂Cl₂. It's on the prepared surface, which can rebuild to a lower form. Its own record lists a doubt.", "r²SCAN+rVV10": -0.59, "HSE06-D3(BJ)": -0.65, "rev-vdW-DF2": -0.38, "RPBE": 0.51, "ωB97M-V": -0.63}, {"member": "fluorinated wurtzite ZnO(10-10), with 11.9 F per nm²", "note": "F* + SiFCl₃ → Cl* + SiF₂Cl₂. It's on the prepared surface, which can rebuild to a lower form.", "r²SCAN+rVV10": -0.55, "HSE06-D3(BJ)": -0.55, "rev-vdW-DF2": -0.38, "RPBE": 0.34, "ωB97M-V": -0.52}, {"member": "fluorinated α-Al₂O₃(0001), with 15.3 F per nm²", "note": "F* + SiFCl₃ → Cl* + SiF₂Cl₂. Its own record lists a doubt.", "r²SCAN+rVV10": -0.3, "HSE06-D3(BJ)": -0.39, "rev-vdW-DF2": -0.25, "RPBE": 0.18, "ωB97M-V": -0.32}, {"member": "α-AlF₃(01-12) with one added AlF₃ unit", "note": "F* + SiFCl₃ → Cl* + SiF₂Cl₂. Its own record lists a doubt.", "r²SCAN+rVV10": -1.16, "HSE06-D3(BJ)": -1.08, "rev-vdW-DF2": -0.93, "RPBE": -0.07, "ωB97M-V": -1.14}, {"member": "β-ZrF₄(100)", "note": "F* + SiFCl₃ → Cl* + SiF₂Cl₂. Its own record lists a doubt.", "r²SCAN+rVV10": -0.74, "HSE06-D3(BJ)": -0.7, "rev-vdW-DF2": -0.5, "RPBE": 0.43, "ωB97M-V": -0.74}], "agreement": {"margin": 0.03, "all methods but RPBE": {"on_each_member's_sign": {"agree": 7, "disagree": 0}, "on_each_pair's_order": {"agree": 18, "disagree": 1, "too_close_to_tell": 2}}, "all methods": {"on_each_member's_sign": {"agree": 1, "disagree": 6}, "on_each_pair's_order": {"agree": 7, "disagree": 13, "too_close_to_tell": 1}}, "HSE06-D3(BJ) against r²SCAN+rVV10": {"on_each_member's_sign": {"agree": 7, "disagree": 0}, "on_each_pair's_order": {"agree": 20, "disagree": 1}, "mean_difference": -0.04, "mean_absolute_difference_as_percent_of_the_mean_size": 11.4, "mean_absolute_difference_in_changes_between_members_as_percent_of_their_mean_size": 32.0}, "rev-vdW-DF2 against r²SCAN+rVV10": {"on_each_member's_sign": {"agree": 7, "disagree": 0}, "on_each_pair's_order": {"agree": 19, "disagree": 0, "too_close_to_tell": 2}, "mean_difference": 0.183, "mean_absolute_difference_as_percent_of_the_mean_size": 28.1, "mean_absolute_difference_in_changes_between_members_as_percent_of_their_mean_size": 25.4}, "ωB97M-V against r²SCAN+rVV10": {"on_each_member's_sign": {"agree": 7, "disagree": 0}, "on_each_pair's_order": {"agree": 21, "disagree": 0}, "mean_difference": -0.00286, "mean_absolute_difference_as_percent_of_the_mean_size": 3.5, "mean_absolute_difference_in_changes_between_members_as_percent_of_their_mean_size": 10.1}, "RPBE against r²SCAN+rVV10": {"on_each_member's_sign": {"agree": 1, "disagree": 6}, "on_each_pair's_order": {"agree": 7, "disagree": 13, "too_close_to_tell": 1}, "mean_difference": 0.961, "mean_absolute_difference_as_percent_of_the_mean_size": 147.9, "mean_absolute_difference_in_changes_between_members_as_percent_of_their_mean_size": 105.5}}}, {"quantity": "the reaction energy, in eV", "methods_and_checks": ["A model of a step in thermal atomic layer etching. Materials and reagents are varied systematically, so this pair needn't be a known or workable etch. A star marks what is bound to the surface. Each gas is the one written molecule, though some would condense or form dimers, as those of Al and Ga do strongly. Plane-wave PAW DFT on slabs in the DFT code, with no zero-point terms. A learned potential proposed the structures, r²SCAN+rVV10 converged them, and any other method is a single point on those. This sort missed our check against the temperatures at which chlorosilanes begin to exchange Cl for F on fluoride powders, which tests only an order. Over 14 cases, the path's highest point over the free reagent in r²SCAN+rVV10 put 16 of 22 like pairs (73%) in the measured order, where the mark was 75% and chance gives 50%. No other reagent or sort of surface was tested. Si(CH₃)₄, which doesn't react, lay above SiCl₄ on 5 of the 5 fluorides that have both values, where the mark was 5 of 6. No single step's measured barrier was found. RPBE has no dispersion term, so can put a state that dispersion binds, as it does a large adsorbed molecule, far too high. The methods' agreement is therefore also counted without it. A search with twice the effort and another seed led DFT to a highest saddle or a product over 0.1 eV lower in 8 of 28 repeated cases (by up to 1.19 eV), and to another sort of outcome in 3. On bare oxides alone, it found a lower one in 4 of 7. "], "members": [{"member": "LaF₃(0001)", "note": "F* + SiFCl₃ → Cl* + SiF₂Cl₂. Its own record lists a doubt.", "r²SCAN+rVV10": -0.71, "HSE06-D3(BJ)": -0.76, "rev-vdW-DF2": -0.6, "RPBE": -0.41, "ωB97M-V": -0.75}, {"member": "LiF(100)", "note": "F* + SiFCl₃ → Cl* + SiF₂Cl₂. Its own record lists a doubt.", "r²SCAN+rVV10": -0.26, "HSE06-D3(BJ)": -0.36, "rev-vdW-DF2": -0.13, "RPBE": -0.02, "ωB97M-V": -0.28}, {"member": "fluorinated monoclinic HfO₂(-111), with 18.3 F per nm²", "note": "F* + SiFCl₃ → Cl* + SiF₂Cl₂. It's on the prepared surface, which can rebuild to a lower form. The surface after is in the lowest form that was found with the ligand on that atom, and not the path's own. Its own record lists a doubt.", "r²SCAN+rVV10": -0.13, "rev-vdW-DF2": -0.08, "RPBE": 0.09, "HSE06-D3(BJ)": -0.18, "ωB97M-V": -0.16}, {"member": "fluorinated wurtzite ZnO(10-10), with 11.9 F per nm²", "note": "F* + SiFCl₃ → Cl* + SiF₂Cl₂. It's on the prepared surface, which can rebuild to a lower form.", "r²SCAN+rVV10": -1.09, "HSE06-D3(BJ)": -1.1, "rev-vdW-DF2": -1.02, "RPBE": -0.88, "ωB97M-V": -1.07}, {"member": "fluorinated α-Al₂O₃(0001), with 15.3 F per nm²", "note": "F* + SiFCl₃ → Cl* + SiF₂Cl₂. The surface after is in the lowest form that was found with the ligand on that atom, and not the path's own. Its own record lists a doubt.", "r²SCAN+rVV10": 0.6, "rev-vdW-DF2": 0.61, "RPBE": 0.83, "HSE06-D3(BJ)": 0.49, "ωB97M-V": 0.53}, {"member": "α-AlF₃(01-12) with one added AlF₃ unit", "note": "F* + SiFCl₃ → Cl* + SiF₂Cl₂. The surface after is in the lowest form that was found with the ligand on that atom, and not the path's own. Its own record lists a doubt.", "r²SCAN+rVV10": -0.24, "rev-vdW-DF2": -0.18, "RPBE": -0.16, "HSE06-D3(BJ)": -0.23, "ωB97M-V": -0.25}, {"member": "β-ZrF₄(100)", "note": "F* + SiFCl₃ → Cl* + SiF₂Cl₂. The surface after is in the lowest form that was found with the ligand on that atom, and not the path's own. Its own record lists a doubt.", "r²SCAN+rVV10": -0.3, "rev-vdW-DF2": -0.22, "RPBE": -0.09, "HSE06-D3(BJ)": -0.28, "ωB97M-V": -0.26}], "agreement": {"margin": 0.03, "all methods but RPBE": {"on_each_member's_sign": {"agree": 7, "disagree": 0}, "on_each_pair's_order": {"agree": 18, "disagree": 2, "too_close_to_tell": 1}}, "all methods": {"on_each_member's_sign": {"agree": 5, "disagree": 1, "too_close_to_tell": 1}, "on_each_pair's_order": {"agree": 18, "disagree": 3}}, "HSE06-D3(BJ) against r²SCAN+rVV10": {"on_each_member's_sign": {"agree": 7, "disagree": 0}, "on_each_pair's_order": {"agree": 19, "disagree": 1, "too_close_to_tell": 1}, "mean_difference": -0.0414, "mean_absolute_difference_as_percent_of_the_mean_size": 10.5, "mean_absolute_difference_in_changes_between_members_as_percent_of_their_mean_size": 10.3}, "rev-vdW-DF2 against r²SCAN+rVV10": {"on_each_member's_sign": {"agree": 7, "disagree": 0}, "on_each_pair's_order": {"agree": 20, "disagree": 0, "too_close_to_tell": 1}, "mean_difference": 0.0729, "mean_absolute_difference_as_percent_of_the_mean_size": 15.3, "mean_absolute_difference_in_changes_between_members_as_percent_of_their_mean_size": 7.9}, "ωB97M-V against r²SCAN+rVV10": {"on_each_member's_sign": {"agree": 7, "disagree": 0}, "on_each_pair's_order": {"agree": 18, "disagree": 0, "too_close_to_tell": 3}, "mean_difference": -0.0157, "mean_absolute_difference_as_percent_of_the_mean_size": 6.9, "mean_absolute_difference_in_changes_between_members_as_percent_of_their_mean_size": 7.5}, "RPBE against r²SCAN+rVV10": {"on_each_member's_sign": {"agree": 5, "disagree": 1, "too_close_to_tell": 1}, "on_each_pair's_order": {"agree": 19, "disagree": 1, "too_close_to_tell": 1}, "mean_difference": 0.213, "mean_absolute_difference_as_percent_of_the_mean_size": 44.7, "mean_absolute_difference_in_changes_between_members_as_percent_of_their_mean_size": 11.8}}}]}